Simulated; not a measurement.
{"material": "P-3m1 Ta₂C(01-11) on Pm-3m ScAl₃(100)", "family": "joints between two conductors", "design": {"substrate": "ScAl3", "film": "Ta2C", "fit": 1}, "method": "One abrupt interface between two stoichiometric slabs in vacuum, at 0 K, with the film strained to the substrate. Indices are on the axes of each space group's standard setting. Each crystal was relaxed beforehand in r²SCAN+rVV10 in VASP. The learned potential PET-MAD ranked its faces and endings, and with D3 chose the arrangement, and but for magnetic metals and some other magnets set the film's thinning and inner displacements and each slab's far face, which DFT holds as they are. r²SCAN+rVV10 in our DFT code (PAW, 480 eV, dipole correction) relaxed up to 6 Å on each side of the interface, and the same atoms of each slab alone, for up to three pairs of endings. The values are those of the pair with the highest work of separation less the cost of its two cuts, which is the potential's less what the bare slabs gain in DFT.", "check_against_measurements": {"summary": "The works were compared with published values for 30 pairs. The 6 pairs of solid elements, whose values rest on estimated surface energies, were 0.27 J/m² off (root mean square), but the 24 of a metal on a carbide, nitride or boride, mostly measured as liquid drops and then raised by 28% (the median by which the solid metals' calculated surface energies exceed their liquids' measured surface tensions), were 1.3 J/m² too high on average, and their differences hardly beat predicting none (1.15 against 1.26 J/m²). The work functions of 41 faces, nearly all of elements, were 0.31 eV off, and 0.11 eV too low on average. Works between other compounds, and the distance, are unchecked. About a fifth of the library was added after this comparison: most of its magnets, ordered alloys and semimetals, every crystal of over 24 atoms, and those with Pr, Nd or a noble gas.", "properties": {"work of separation": {"bar": "missed, with an error in a change of 1.18 J/m², against a bar of 0.45 and 1.44 for predicting no change", "least_change_taken_as_resolved": "1.45 J/m²"}, "contact potential": {"bar": "missed, with an error in a change of 0.41 eV, against a bar of 0.30 and 0.82 for predicting no change", "least_change_taken_as_resolved": "0.45 eV"}}}, "warnings": ["Nothing tests how far the two crystals would react in time, or whether this interface could be grown. Other faces, endings or oxygen contents can give very different values."], "caution": "Some of these results are doubtful; see the notes after them.", "substrate": {"formula": "ScAl3", "space_group": "Pm-3m", "lattice_lengths_A": [4.079, 4.079, 4.079], "face": "(100)", "cells_in_the_ending": 1, "outer_planes_before_relaxing": "Al₂, ScAl at 2.0 Å", "on_the_relaxed_bare_face": "each element's outermost atom lies at a depth of 0.0 Å for Al and 2.1 Å for Sc", "bare_work_function_eV": 4.45}, "film": {"formula": "Ta2C", "space_group": "P-3m1", "lattice_lengths_A": [3.103, 3.103, 4.935], "face": "(01-11)", "cells_in_the_ending": 1, "outer_planes_before_relaxing": "TaC, Ta at 0.4 Å, TaC at 2.5 Å, Ta at 2.7 Å", "on_the_relaxed_bare_face": "each element's outermost atom lies at a depth of 0.0 Å for C and 0.0 Å for Ta", "note": "The lattice lengths are the unstrained crystal's, and the bare levels the strained film's.", "bare_work_function_eV": 4.47}, "fit": "3 cells of Ta₂C(01-11) on 3 of ScAl₃(100), with [11-2-3] along [011], in 49.9 Å² and 81 atoms; the film is strained by +0.5% and −5.0% in the plane and +1.6% along its normal", "values": {"work_of_separation_J_per_m2": 3.33, "shortest_distance_across_A": 2.08, "contact_potential_eV": 0.02}, "standard_errors": {}, "definitions": {"work_of_separation_J_per_m2": "The energy to part the interface into two relaxed slabs, with the film still strained.", "shortest_distance_across_A": "The shortest distance between an atom of the substrate and one of the film.", "contact_potential_eV": "The film's work function less the substrate's, on the bare faces that join."}, "search": ["the learned potential PET-MAD, with D3's dispersion, relaxed 32 placings of 2 pairs of endings, and has a work of separation of 3.80 J/m² for this one", "ScAl₃ ends, before relaxing and in one cell of its face, in Al₂, ScAl at 2.0 Å", "Ta₂C ends, before relaxing and in one cell of its face, in TaC, Ta at 0.4 Å, TaC at 2.5 Å, Ta at 2.7 Å"], "other_endings": ["in the same DFT with ScAl₃ ending in ScAl, Al₂ at 2.0 Å, which ranks 0.20 J/m² behind: contact potential +0.70 eV and work of separation 3.13 J/m², with a bare work function of 3.77 eV for ScAl₃ and C–Al nearest across (its joined cell's furthest atom, of Al, moved 0.42 Å)"], "bonding": "shortest distance across 2.08 Å (C–Al, the film's atom first); contacts within 1.17 times their covalent radii and 0.7 Å of both atoms' shortest: C–Al 6.0 per nm² at 2.08–2.12 Å, Ta–Al 20.0 per nm² at 2.72–3.04 Å", "structure": {"cell_A": [[4.079, 4.079, 0.0], [-8.159, 4.079, 0.0], [0.0, 0.0, 35.84]], "symbols": "Sc Al Al Al Sc Al Al Al Sc Al Al Al Sc Al Al Al Sc Al Al Al Sc Al Al Al Sc Al Al Al Sc Al Al Al Sc Al Al Al Ta C Ta Ta C Ta Ta C Ta Ta C Ta Ta C Ta Ta C Ta Ta C Ta Ta C Ta Ta C Ta Ta C Ta Ta C Ta Ta C Ta Ta C Ta Ta C Ta Ta C Ta", "substrate_atoms": 36, "positions_from_the_learned_potential_A": [[-4.08, 4.08, 6.83], [-2.04, 6.12, 6.81], [-4.08, 6.12, 8.84], [-2.04, 4.09, 8.84], [-4.08, 4.08, 10.91], [-2.04, 6.12, 10.91], [-4.04, 6.16, 12.95], [-2.04, 4.09, 12.95], [-4.18, 4.07, 14.87], [-2.06, 6.01, 15.13], [-4.23, 6.22, 17.08], [-2.66, 3.81, 17.11], [-0.0, 0.0, 6.83], [2.04, 2.04, 6.81], [0.0, 2.04, 8.84], [-6.12, 4.09, 8.84], [-0.0, 0.0, 10.91], [2.04, 2.04, 10.91], [-0.01, 2.05, 12.96], [-6.14, 4.09, 12.93], [-8.01, 4.19, 15.07], [-6.0, 6.22, 14.88], [-1.68, 0.93, 17.11], [-5.8, 3.8, 17.29], [-0.0, 4.08, 6.83], [-2.04, 2.04, 6.81], [-4.08, 2.04, 8.84], [2.04, 4.09, 8.84], [-0.0, 4.08, 10.91], [-2.04, 2.04, 10.91], [-0.03, 6.07, 12.96], [2.06, 4.08, 12.96], [0.02, 3.98, 15.07], [-2.12, 2.05, 14.81], [-0.32, 5.4, 17.4], [1.0, 2.29, 17.32], [0.44, 5.38, 29.0], [-0.15, 3.36, 29.03], [-0.77, 1.33, 28.7], [0.0, 3.47, 26.71], [-0.65, 1.4, 26.57], [-2.66, 2.05, 26.38], [-0.41, 1.51, 24.38], [-2.42, 2.15, 24.17], [1.01, 4.16, 23.96], [-2.19, 2.26, 21.97], [1.24, 4.25, 21.77], [0.58, 2.17, 21.58], [1.43, 4.34, 19.6], [0.79, 2.27, 19.39], [-1.18, 2.95, 19.21], [-5.0, 4.02, 29.0], [-1.51, 6.08, 29.03], [-2.13, 4.05, 28.7], [-1.36, 6.19, 26.71], [-2.0, 4.12, 26.57], [-4.02, 4.77, 26.38], [-1.77, 4.23, 24.38], [-3.78, 4.87, 24.17], [-4.43, 2.8, 23.96], [-3.55, 4.99, 21.96], [-4.2, 2.9, 21.77], [-0.76, 4.9, 21.62], [-3.99, 3.01, 19.59], [-0.56, 5.0, 19.43], [-2.53, 5.68, 19.26], [1.8, 2.66, 29.0], [-6.95, 4.72, 29.03], [-3.49, 6.77, 28.7], [-6.8, 4.83, 26.71], [-3.36, 6.84, 26.57], [2.78, 3.41, 26.38], [-3.13, 6.95, 24.38], [3.02, 3.51, 24.17], [-5.79, 5.52, 23.96], [3.25, 3.61, 21.95], [-5.56, 5.62, 21.76], [-6.21, 3.55, 21.59], [-5.37, 5.7, 19.57], [-6.0, 3.65, 19.39], [0.17, 0.2, 19.06]], "relaxed_positions_A": [[-4.08, 4.08, 6.83], [-2.04, 6.12, 6.81], [-4.08, 6.12, 8.84], [-2.04, 4.09, 8.84], [-4.08, 4.08, 10.91], [-2.04, 6.12, 10.91], [-4.04, 6.15, 12.96], [-2.04, 4.09, 12.96], [-4.18, 4.07, 14.9], [-2.05, 6.02, 15.12], [-4.21, 6.21, 17.11], [-2.62, 3.86, 17.13], [-0.0, 0.0, 6.83], [2.04, 2.04, 6.81], [0.0, 2.04, 8.84], [-6.12, 4.09, 8.84], [-0.0, 0.0, 10.91], [2.04, 2.04, 10.91], [-0.0, 2.05, 12.97], [-6.13, 4.09, 12.95], [-8.02, 4.18, 15.08], [-6.0, 6.2, 14.93], [-1.69, 0.86, 17.15], [-5.83, 3.82, 17.33], [-0.0, 4.08, 6.83], [-2.04, 2.04, 6.81], [-4.08, 2.04, 8.84], [2.04, 4.09, 8.84], [-0.0, 4.08, 10.91], [-2.04, 2.04, 10.91], [-0.02, 6.08, 12.97], [2.06, 4.08, 12.97], [0.03, 3.99, 15.09], [-2.11, 2.05, 14.87], [-0.35, 5.44, 17.42], [0.98, 2.31, 17.37], [0.44, 5.34, 29.04], [-0.16, 3.32, 29.06], [-0.78, 1.29, 28.74], [0.0, 3.43, 26.75], [-0.65, 1.36, 26.61], [-2.66, 2.02, 26.42], [-0.41, 1.47, 24.41], [-2.42, 2.11, 24.2], [1.01, 4.12, 23.99], [-2.2, 2.22, 22.01], [1.23, 4.24, 21.81], [0.58, 2.17, 21.63], [1.39, 4.32, 19.64], [0.75, 2.28, 19.43], [-1.23, 2.96, 19.29], [-5.0, 3.98, 29.04], [-1.52, 6.04, 29.06], [-2.14, 4.01, 28.74], [-1.36, 6.15, 26.75], [-2.01, 4.08, 26.61], [-4.02, 4.74, 26.42], [-1.77, 4.19, 24.41], [-3.78, 4.83, 24.2], [-4.43, 2.76, 23.99], [-3.56, 4.95, 22.01], [-4.21, 2.89, 21.81], [-0.77, 4.91, 21.65], [-4.02, 3.0, 19.63], [-0.58, 5.01, 19.48], [-2.56, 5.69, 19.32], [1.8, 2.62, 29.04], [-6.96, 4.68, 29.06], [-3.5, 6.73, 28.74], [-6.8, 4.79, 26.75], [-3.37, 6.8, 26.61], [2.78, 3.38, 26.42], [-3.13, 6.91, 24.41], [3.02, 3.47, 24.2], [-5.79, 5.48, 23.99], [3.24, 3.58, 21.99], [-5.57, 5.6, 21.8], [-6.22, 3.55, 21.63], [-5.41, 5.69, 19.61], [-6.03, 3.66, 19.43], [0.13, 0.22, 19.17]], "largest_force_eV_per_A": 0.05}, "notes_on_the_results": {"warnings": ["The joined cell has rearranged, moving an atom of Al in ScAl₃ by 2.1 Å, and another search could end elsewhere."]}, "run_times": ["structure search with the learned potential PET-MAD and D3 (81 atoms): 141 s on 16 vCPUs (AMD EPYC).", "r²SCAN+rVV10 relaxation of a slab in our DFT code, 5 runs (36 to 81 atoms): 24 to 130 s each on 16 vCPUs (Intel Xeon).", "r²SCAN+rVV10 single point of a slab in our DFT code, 5 runs (36 to 81 atoms): 16 to 308 s each on 16 vCPUs (AMD EPYC, Intel Xeon)."]}